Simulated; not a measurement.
{"formula": "SrAg2SiSe2S2", "space_group": "C2", "property": "electric field gradients and quadrupole couplings", "method": {"name": "r²SCAN", "program": "dft", "known_error": "In our tests on 74 crystals, 83 quadrupole couplings of various elements lay typically 10% from the measured ones, and within 25% four times in five, though small ones can be far off."}, "notes": ["The gradients are for atoms at rest. Vzz is the tensor's principal value of largest size. A coupling is the size of eQVzz/h, for the isotope's tabulated quadrupole moment Q (Stone, IAEA, INDC(NDS)-0833, 2021). A site's number counts its element's sites in the structure's order.", "The remaining notes are on the crystal's structure and ground state.", "r²SCAN puts Cu's and Ag's filled d levels too high, so such a compound's gap is typically 0.6 to 1.1 eV too narrow, and can close."], "caution": "Some of these results are doubtful; see the notes after them.", "structure": {"cell": {"a": 9.735, "b": 7.783, "c": 6.903, "beta": 133.85}, "sites": [["Ag", "2a", 0, 0, 0], ["Ag", "2a", 0, 0.3884, 0], ["Sr", "2b", 0, 0.6792, 0.5], ["Si", "2b", 0, 0.166, 0.5], ["Se", "4c", 0.1918, 0.3345, 0.8758], ["S", "4c", 0.1792, 0.0143, 0.4949]], "relaxed_in": "r²SCAN", "starting_structure": "a calculated one from the Open Quantum Materials Database"}, "values": {"sites": {"Ag1": {"Vzz_1e21_V_per_m2": -10.9, "asymmetry": 0.75}, "Ag2": {"Vzz_1e21_V_per_m2": -12.1, "asymmetry": 0.91}, "Sr": {"Vzz_1e21_V_per_m2": -3.24, "asymmetry": 0.43, "isotope": "87Sr", "quadrupole_coupling_size_MHz": 23.9, "highest_NQR_line_MHz": 3.92}, "Si": {"Vzz_1e21_V_per_m2": -1.17, "asymmetry": 0.07}, "Se": {"Vzz_1e21_V_per_m2": 21.9, "asymmetry": 0.7}, "S": {"Vzz_1e21_V_per_m2": 9.52, "asymmetry": 0.67, "Vzz_axis": "towards a neighbouring Si", "isotope": "33S", "quadrupole_coupling_size_MHz": 16.0, "highest_NQR_line_MHz": 8.57}}}, "ground_state": {"method": "r²SCAN", "program": "dft", "energy_above_hull_meV_per_atom": 22, "magnetic_order": "none"}, "notes_on_the_results": {"notes": ["By Löwdin's projections, S's p orbital along the axis of Vzz holds 1.37 electrons, and the two across it 1.71 each on average. These counts move charge from anions to cations, so they compare only between sites with like neighbours, and to about 0.03 electron. In our tests such counts followed large changes of a gradient, but not always those of about 10%.", "Where the asymmetry is near 1, Vzz's sign and axis say little."]}, "run_times": {"this_property": ["r²SCAN single point with electric field gradients (8 atoms, 192 k-points): 21 s on 4 vCPUs (AMD EPYC).", "r²SCAN single point (8 atoms, 192 k-points): 33 s on 4 vCPUs (AMD EPYC).", "Together these used 3.6 vCPU-minutes."]}}